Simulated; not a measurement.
{"material": "amorphous Sn₀.₉Mg₀.₁O₁.₉ on GaN", "family": "amorphous insulators on GaN and silicon carbide", "design": {"channel": "GaN", "host": "Sn", "guest": "Mg", "share": 0.1, "nitrogen": 0}, "what": "one periodic stack of amorphous Sn₀.₉Mg₀.₁O₁.₉ and GaN(0001), with two interfaces", "formula": "Ga120Mg4Sn36H18N120O85", "method": "Quenched from the melt with the learned potential PET-MAD, and partly relaxed in r²SCAN with the channel's inner planes held. The barriers use this stack's line-up, HSE06 edges for the channel, and dielectric-dependent PBE0 edges for the vibrating glass. The channel is two mirrored halves, whose backs are capped with hydrogen and face each other across a gap.", "check_against_measurements": {"summary": "Barriers for holes were compared with 18 photoemission values from three groups, mostly of simple oxides on GaN. A change of insulator within one group's values was 0.63 eV off, against 1.03 eV for predicting no change, but among the metal oxides alone it was hardly better than predicting no change. Barriers for electrons failed the same check (1.6 eV off, no better than no change), and oxynitrides, the interface's own dipole and the other properties are unchecked.", "properties": {"barrier for holes": {"bar": "missed, with an error in a change of 0.63 eV, where 0.5 was allowed and predicting no change gives 1.03", "least_change_taken_as_resolved": "0.65 eV"}}, "failed": {"barrier for electrons": "an error in a change of 1.63 eV, against a bar of 0.50 and 1.60 for predicting no change"}}, "known_limit": "Against 12 measured cases on GaN and SiC, ten of this method's conduction edges were within about 0.8 eV, as often high as low. MgO's was about 3 eV too low, and that of an oxide of Al and Ti 1.5 eV too high. So a change in the barrier for electrons between insulators was no better than predicting none.", "caveats": ["By our own rule, a cell is partly crystallised if its cations' strongest Bragg peak is over half a perfect crystal's. Glassy ones have 0.15 to 0.4 of it, and some lie between.", "The hybrid's gaps of these glasses can miss those of real films by about 2 eV either way. Silica's is 9.9 eV against a measured 8.9 (Afanas'ev and Stesmans, 2000), and MgO's barriers on GaN are 2.3 eV for holes and 0.1 for electrons, against a measured 1.2 and 2.8 (Supardan and colleagues, 2019)."], "quench_ps": 13.8, "partly_crystallised": false, "strongest_bragg_peak_of_the_cations": 0.335, "barriers_ev": {"electrons": -1.456, "holes": 1.472}, "r2scan_gap_at_one_k_point_ev": 1.235, "largest_force_left_ev_angstrom": 0.305, "structure_from_learned_potential": {"lattice_angstrom": [[9.567, 5.524, 0.0], [-9.567, 5.524, 0.0], [0.0, 0.0, 46.354]], "sites_fractional": [["Ga", 0.9957, 0.4945, 0.6052], ["Ga", 0.1618, 0.8258, 0.6054], ["Ga", 0.9976, 0.9956, 0.6056], ["Ga", 0.1622, 0.3286, 0.6078], ["Ga", 0.3244, 0.657, 0.607], ["Ga", 0.3264, 0.1617, 0.6035], ["Ga", 0.4976, 0.4991, 0.6061], ["Ga", 0.6645, 0.8288, 0.6031], ["Ga", 0.495, 0.9963, 0.6043], ["Ga", 0.6589, 0.3284, 0.605], ["Ga", 0.8288, 0.662, 0.6042], ["Ga", 0.8295, 0.1621, 0.6043], ["N", 0.1608, 0.6602, 0.5909], ["N", 0.3276, 0.9932, 0.5911], ["N", 0.1602, 0.1639, 0.5913], ["N", 0.327, 0.4926, 0.592], ["N", 0.4934, 0.8267, 0.592], ["N", 0.4943, 0.3307, 0.5911], ["N", 0.6647, 0.6631, 0.5903], ["N", 0.8331, 0.9978, 0.5909], ["N", 0.6636, 0.1636, 0.591], ["N", 0.829, 0.4947, 0.5916], ["N", 0.9964, 0.8291, 0.5913], ["N", 0.9973, 0.329, 0.592], ["Ga", 0.1663, 0.6659, 0.5495], ["Ga", 0.3324, 0.9988, 0.5492], ["Ga", 0.1655, 0.1669, 0.5495], ["Ga", 0.3322, 0.4987, 0.5502], ["Ga", 0.4983, 0.8318, 0.5497], ["Ga", 0.4995, 0.3337, 0.5494], ["Ga", 0.6662, 0.6657, 0.5489], ["Ga", 0.834, 1.0, 0.5491], ["Ga", 0.6664, 0.1666, 0.5492], ["Ga", 0.8331, 0.4993, 0.5495], ["Ga", 0.9998, 0.8331, 0.5494], ["Ga", 0.0006, 0.3331, 0.5497], ["N", 0.0, 0.5, 0.5354], ["N", 0.1667, 0.8333, 0.5354], ["N", 0.0, 0.0, 0.5354], ["N", 0.1667, 0.3333, 0.5354], ["N", 0.3333, 0.6667, 0.5354], ["N", 0.3333, 0.1667, 0.5354], ["N", 0.5, 0.5, 0.5354], ["N", 0.6667, 0.8333, 0.5354], ["N", 0.5, 0.0, 0.5354], ["N", 0.6667, 0.3333, 0.5354], ["N", 0.8333, 0.6667, 0.5354], ["N", 0.8333, 0.1667, 0.5354], ["Ga", 0.0, 0.5, 0.4932], ["Ga", 0.1667, 0.8333, 0.4932], ["Ga", 0.0, 0.0, 0.4932], ["Ga", 0.1667, 0.3333, 0.4932], ["Ga", 0.3333, 0.6667, 0.4932], ["Ga", 0.3333, 0.1667, 0.4932], ["Ga", 0.5, 0.5, 0.4932], ["Ga", 0.6667, 0.8333, 0.4932], ["Ga", 0.5, 0.0, 0.4932], ["Ga", 0.6667, 0.3333, 0.4932], ["Ga", 0.8333, 0.6667, 0.4932], ["Ga", 0.8333, 0.1667, 0.4932], ["N", 0.1667, 0.6667, 0.4794], ["N", 0.3333, 1.0, 0.4794], ["N", 0.1667, 0.1667, 0.4794], ["N", 0.3333, 0.5, 0.4794], ["N", 0.5, 0.8333, 0.4794], ["N", 0.5, 0.3333, 0.4794], ["N", 0.6667, 0.6667, 0.4794], ["N", 0.8333, 1.0, 0.4794], ["N", 0.6667, 0.1667, 0.4794], ["N", 0.8333, 0.5, 0.4794], ["N", 0.0, 0.8333, 0.4794], ["N", 1.0, 0.3333, 0.4794], ["Ga", 0.1667, 0.6667, 0.4372], ["Ga", 0.3333, 1.0, 0.4372], ["Ga", 0.1667, 0.1667, 0.4372], ["Ga", 0.3333, 0.5, 0.4372], ["Ga", 0.5, 0.8333, 0.4372], ["Ga", 0.5, 0.3333, 0.4372], ["Ga", 0.6667, 0.6667, 0.4372], ["Ga", 0.8333, 1.0, 0.4372], ["Ga", 0.6667, 0.1667, 0.4372], ["Ga", 0.8333, 0.5, 0.4372], ["Ga", 0.0, 0.8333, 0.4372], ["Ga", 1.0, 0.3333, 0.4372], ["N", 0.0, 0.5, 0.4234], ["N", 0.1667, 0.8333, 0.4234], ["N", 0.0, 0.0, 0.4234], ["N", 0.1667, 0.3333, 0.4234], ["N", 0.3333, 0.6667, 0.4234], ["N", 0.3333, 0.1667, 0.4234], ["N", 0.5, 0.5, 0.4234], ["N", 0.6667, 0.8333, 0.4234], ["N", 0.5, 0.0, 0.4234], ["N", 0.6667, 0.3333, 0.4234], ["N", 0.8333, 0.6667, 0.4234], ["N", 0.8333, 0.1667, 0.4234], ["Ga", 0.0, 0.5, 0.3812], ["Ga", 0.1667, 0.8333, 0.3812], ["Ga", 0.0, 0.0, 0.3812], ["Ga", 0.1667, 0.3333, 0.3812], ["Ga", 0.3333, 0.6667, 0.3812], ["Ga", 0.3333, 0.1667, 0.3812], ["Ga", 0.5, 0.5, 0.3812], ["Ga", 0.6667, 0.8333, 0.3812], ["Ga", 0.5, 0.0, 0.3812], ["Ga", 0.6667, 0.3333, 0.3812], ["Ga", 0.8333, 0.6667, 0.3812], ["Ga", 0.8333, 0.1667, 0.3812], ["N", 0.1667, 0.6667, 0.3674], ["N", 0.3333, 1.0, 0.3674], ["N", 0.1667, 0.1667, 0.3674], ["N", 0.3333, 0.5, 0.3674], ["N", 0.5, 0.8333, 0.3674], ["N", 0.5, 0.3333, 0.3674], ["N", 0.6667, 0.6667, 0.3674], ["N", 0.8333, 1.0, 0.3674], ["N", 0.6667, 0.1667, 0.3674], ["N", 0.8333, 0.5, 0.3674], ["N", 0.0, 0.8333, 0.3674], ["N", 1.0, 0.3333, 0.3674], ["H", 0.3333, 1.0, 0.3454], ["H", 0.1667, 0.1667, 0.3454], ["H", 0.3333, 0.5, 0.3454], ["H", 0.5, 0.8333, 0.3454], ["H", 0.6667, 0.6667, 0.3454], ["H", 0.6667, 0.1667, 0.3454], ["H", 0.8333, 0.5, 0.3454], ["H", 0.0, 0.8333, 0.3454], ["H", 1.0, 0.3333, 0.3454], ["Ga", 0.0024, 0.5001, 0.0002], ["Ga", 0.1691, 0.8327, 0.9997], ["Ga", 0.0018, 0.997, 0.9991], ["Ga", 0.1648, 0.3318, 0.9976], ["Ga", 0.3362, 0.666, 0.9994], ["Ga", 0.3329, 0.1678, 0.0013], ["Ga", 0.4981, 0.499, 0.0014], ["Ga", 0.6695, 0.8331, 0.999], ["Ga", 0.5016, 0.9974, 1.0], ["Ga", 0.662, 0.3296, 0.0024], ["Ga", 0.8327, 0.661, 0.9995], ["Ga", 0.8297, 0.1681, 0.9991], ["N", 0.17, 0.667, 0.0139], ["N", 0.3355, 0.0011, 0.0138], ["N", 0.1631, 0.1654, 0.0139], ["N", 0.33, 0.497, 0.0138], ["N", 0.5028, 0.8305, 0.014], ["N", 0.497, 0.3337, 0.0154], ["N", 0.668, 0.665, 0.0139], ["N", 0.8349, 0.0016, 0.0121], ["N", 0.6657, 0.1659, 0.0151], ["N", 0.8329, 0.4966, 0.0138], ["N", 0.9987, 0.8283, 0.0137], ["N", 0.9999, 0.3314, 0.0133], ["Ga", 0.1676, 0.667, 0.0557], ["Ga", 0.3339, 0.0001, 0.0557], ["Ga", 0.1657, 0.1669, 0.0556], ["Ga", 0.3321, 0.4993, 0.0556], ["Ga", 0.5005, 0.8328, 0.0556], ["Ga", 0.4993, 0.3334, 0.0567], ["Ga", 0.6671, 0.6667, 0.0557], ["Ga", 0.8336, 0.0004, 0.055], ["Ga", 0.6667, 0.1662, 0.0563], ["Ga", 0.8338, 0.5, 0.0559], ["Ga", 1.0, 0.8326, 0.0556], ["Ga", 0.0004, 0.3328, 0.0553], ["N", 0.0, 0.5, 0.0698], ["N", 0.1667, 0.8333, 0.0698], ["N", 0.0, 0.0, 0.0698], ["N", 0.1667, 0.3333, 0.0698], ["N", 0.3333, 0.6667, 0.0698], ["N", 0.3333, 0.1667, 0.0698], ["N", 0.5, 0.5, 0.0698], ["N", 0.6667, 0.8333, 0.0698], ["N", 0.5, 0.0, 0.0698], ["N", 0.6667, 0.3333, 0.0698], ["N", 0.8333, 0.6667, 0.0698], ["N", 0.8333, 0.1667, 0.0698], ["Ga", 0.0, 0.5, 0.1121], ["Ga", 0.1667, 0.8333, 0.1121], ["Ga", 0.0, 0.0, 0.1121], ["Ga", 0.1667, 0.3333, 0.1121], ["Ga", 0.3333, 0.6667, 0.1121], ["Ga", 0.3333, 0.1667, 0.1121], ["Ga", 0.5, 0.5, 0.1121], ["Ga", 0.6667, 0.8333, 0.1121], ["Ga", 0.5, 0.0, 0.1121], ["Ga", 0.6667, 0.3333, 0.1121], ["Ga", 0.8333, 0.6667, 0.1121], ["Ga", 0.8333, 0.1667, 0.1121], ["N", 0.1667, 0.6667, 0.1259], ["N", 0.3333, 1.0, 0.1259], ["N", 0.1667, 0.1667, 0.1259], ["N", 0.3333, 0.5, 0.1259], ["N", 0.5, 0.8333, 0.1259], ["N", 0.5, 0.3333, 0.1259], ["N", 0.6667, 0.6667, 0.1259], ["N", 0.8333, 1.0, 0.1259], ["N", 0.6667, 0.1667, 0.1259], ["N", 0.8333, 0.5, 0.1259], ["N", 0.0, 0.8333, 0.1259], ["N", 1.0, 0.3333, 0.1259], ["Ga", 0.1667, 0.6667, 0.1681], ["Ga", 0.3333, 1.0, 0.1681], ["Ga", 0.1667, 0.1667, 0.1681], ["Ga", 0.3333, 0.5, 0.1681], ["Ga", 0.5, 0.8333, 0.1681], ["Ga", 0.5, 0.3333, 0.1681], ["Ga", 0.6667, 0.6667, 0.1681], ["Ga", 0.8333, 1.0, 0.1681], ["Ga", 0.6667, 0.1667, 0.1681], ["Ga", 0.8333, 0.5, 0.1681], ["Ga", 0.0, 0.8333, 0.1681], ["Ga", 1.0, 0.3333, 0.1681], ["N", 0.0, 0.5, 0.1819], ["N", 0.1667, 0.8333, 0.1819], ["N", 0.0, 0.0, 0.1819], ["N", 0.1667, 0.3333, 0.1819], ["N", 0.3333, 0.6667, 0.1819], ["N", 0.3333, 0.1667, 0.1819], ["N", 0.5, 0.5, 0.1819], ["N", 0.6667, 0.8333, 0.1819], ["N", 0.5, 0.0, 0.1819], ["N", 0.6667, 0.3333, 0.1819], ["N", 0.8333, 0.6667, 0.1819], ["N", 0.8333, 0.1667, 0.1819], ["Ga", 0.0, 0.5, 0.2241], ["Ga", 0.1667, 0.8333, 0.2241], ["Ga", 0.0, 0.0, 0.2241], ["Ga", 0.1667, 0.3333, 0.2241], ["Ga", 0.3333, 0.6667, 0.2241], ["Ga", 0.3333, 0.1667, 0.2241], ["Ga", 0.5, 0.5, 0.2241], ["Ga", 0.6667, 0.8333, 0.2241], ["Ga", 0.5, 0.0, 0.2241], ["Ga", 0.6667, 0.3333, 0.2241], ["Ga", 0.8333, 0.6667, 0.2241], ["Ga", 0.8333, 0.1667, 0.2241], ["N", 0.1667, 0.6667, 0.2379], ["N", 0.3333, 1.0, 0.2379], ["N", 0.1667, 0.1667, 0.2379], ["N", 0.3333, 0.5, 0.2379], ["N", 0.5, 0.8333, 0.2379], ["N", 0.5, 0.3333, 0.2379], ["N", 0.6667, 0.6667, 0.2379], ["N", 0.8333, 1.0, 0.2379], ["N", 0.6667, 0.1667, 0.2379], ["N", 0.8333, 0.5, 0.2379], ["N", 0.0, 0.8333, 0.2379], ["N", 1.0, 0.3333, 0.2379], ["H", 0.3333, 1.0, 0.2599], ["H", 0.1667, 0.1667, 0.2599], ["H", 0.3333, 0.5, 0.2599], ["H", 0.5, 0.8333, 0.2599], ["H", 0.6667, 0.6667, 0.2599], ["H", 0.6667, 0.1667, 0.2599], ["H", 0.8333, 0.5, 0.2599], ["H", 0.0, 0.8333, 0.2599], ["H", 1.0, 0.3333, 0.2599], ["O", 0.9414, 0.7554, 0.7853], ["Sn", 0.9602, 0.2826, 0.6741], ["O", 0.0873, 0.5635, 0.7832], ["O", 0.227, 0.0844, 0.7536], ["O", 0.3848, 0.5102, 0.9078], ["Sn", 0.968, 0.3532, 0.9345], ["O", 0.036, 0.8467, 0.9118], ["Sn", 0.5083, 0.6716, 0.9376], ["O", 0.8244, 0.815, 0.6898], ["O", 0.0104, 0.9655, 0.9601], ["Sn", 0.6246, 0.6691, 0.6719], ["O", 0.7798, 0.3622, 0.9207], ["O", 0.0238, 0.5157, 0.9611], ["O", 0.0122, 0.1415, 0.6946], ["Sn", 0.4469, 0.7276, 0.7223], ["Sn", 0.7832, 0.7846, 0.769], ["Sn", 0.2334, 0.1877, 0.8358], ["O", 0.0856, 0.5888, 0.8513], ["O", 0.0901, 0.0311, 0.8606], ["Sn", 0.6168, 0.3607, 0.8367], ["O", 0.1929, 0.8046, 0.8077], ["O", 0.4376, 0.8761, 0.7451], ["O", 0.033, 0.2662, 0.7528], ["Sn", 0.5254, 0.5283, 0.874], ["O", 0.966, 0.7603, 0.8443], ["O", 0.125, 0.2868, 0.6478], ["Mg", 0.1869, 0.6688, 0.9397], ["Sn", 0.3066, 0.9355, 0.718], ["Sn", 0.3276, 0.3326, 0.9354], ["O", 0.8244, 0.6552, 0.6448], ["Sn", 0.148, 0.6313, 0.6702], ["O", 0.3093, 0.1721, 0.9622], ["O", 0.1586, 0.9645, 0.693], ["O", 0.5423, 0.3464, 0.7954], ["Sn", 0.4871, 0.4045, 0.7183], ["O", 0.1312, 0.7832, 0.6444], ["O", 0.3084, 0.077, 0.8118], ["O", 0.6425, 0.3316, 0.6444], ["O", 0.5057, 0.0174, 0.6441], ["O", 0.7425, 0.8466, 0.8065], ["O", 0.4541, 0.8708, 0.8043], ["O", 0.7459, 0.0731, 0.7021], ["O", 0.9394, 0.958, 0.7498], ["O", 0.2837, 0.6208, 0.6448], ["O", 0.4996, 0.3577, 0.9129], ["O", 0.0585, 0.045, 0.8042], ["Sn", 0.1889, 0.5061, 0.8718], ["Sn", 0.8591, 0.8151, 0.9345], ["Sn", 0.6272, 0.1639, 0.9382], ["O", 0.3839, 0.5979, 0.8557], ["O", 0.3607, 0.2556, 0.692], ["O", 0.8016, 0.3172, 0.6884], ["Sn", 0.001, 0.632, 0.8167], ["O", 0.0211, 0.9837, 0.6454], ["Mg", 0.6752, 0.2076, 0.7196], ["O", 0.2644, 0.5957, 0.7444], ["O", 0.1888, 0.8359, 0.9606], ["O", 0.9234, 0.2233, 0.9023], ["O", 0.9744, 0.4673, 0.6459], ["O", 0.4213, 0.3196, 0.8529], ["O", 0.6756, 0.6455, 0.9151], ["O", 0.6168, 0.3135, 0.9637], ["Sn", 0.7164, 0.4261, 0.7697], ["Sn", 0.1425, 0.9323, 0.7838], ["O", 0.2562, 0.3212, 0.8031], ["O", 0.1555, 0.3072, 0.8622], ["Sn", 0.6983, 0.9474, 0.8837], ["O", 0.1629, 0.3358, 0.9573], ["O", 0.504, 0.528, 0.6442], ["O", 0.8629, 0.0458, 0.8554], ["O", 0.3969, 0.0526, 0.9223], ["Mg", 0.4731, 0.1731, 0.6652], ["O", 0.4726, 0.5718, 0.7058], ["Sn", 0.1979, 0.995, 0.9367], ["O", 0.1874, 0.1581, 0.9133], ["Sn", 0.5353, 0.7515, 0.8276], ["O", 0.5269, 0.811, 0.9083], ["O", 0.4292, 0.646, 0.7899], ["O", 0.3515, 0.6717, 0.9596], ["Sn", 0.4174, 0.9169, 0.8963], ["O", 0.1261, 0.497, 0.9114], ["O", 0.6569, 0.5749, 0.7631], ["Sn", 0.1644, 0.212, 0.7664], ["O", 0.8062, 0.469, 0.8098], ["O", 0.6882, 0.495, 0.8687], ["O", 0.666, 0.8178, 0.739], ["O", 0.5907, 0.3171, 0.7366], ["O", 0.4853, 0.0806, 0.7011], ["Sn", 0.7976, 0.4764, 0.6692], ["O", 0.8189, 0.1446, 0.6447], ["Sn", 0.8978, 0.8977, 0.8372], ["Sn", 0.8419, 0.9713, 0.7157], ["O", 0.6634, 0.516, 0.6921], ["O", 0.6852, 0.8453, 0.6423], ["O", 0.8237, 0.639, 0.9586], ["O", 0.6779, 0.7713, 0.8612], ["O", 0.4877, 0.4973, 0.9611], ["O", 0.3132, 0.1439, 0.6422], ["O", 0.9757, 0.639, 0.6889], ["O", 0.5319, 0.9052, 0.8556], ["Sn", 0.1774, 0.1498, 0.6706], ["O", 0.2902, 0.7654, 0.6977], ["O", 0.2342, 0.7526, 0.9016], ["O", 0.6258, 0.0746, 0.8997], ["O", 0.5436, 0.9968, 0.9626], ["O", 0.5545, 0.806, 0.6861], ["O", 0.085, 0.4539, 0.6993], ["Sn", 0.9933, 0.815, 0.6692], ["O", 0.8441, 0.3743, 0.7485], ["O", 0.5634, 0.5694, 0.8259], ["O", 0.189, 0.8302, 0.752], ["O", 0.3119, 0.9525, 0.8643], ["O", 0.3605, 0.3832, 0.7521], ["O", 0.6872, 0.8078, 0.9596], ["Mg", 0.1122, 0.7972, 0.8761], ["Sn", 0.0258, 0.1351, 0.8881], ["Sn", 0.4299, 0.0028, 0.8299], ["O", 0.6069, 0.1802, 0.8341], ["Sn", 0.6828, 0.4709, 0.9326], ["O", 0.8204, 0.2025, 0.9601], ["Sn", 0.0548, 0.4523, 0.7451], ["Sn", 0.2943, 0.7389, 0.777], ["O", 0.8561, 0.9564, 0.9079], ["Sn", 0.4552, 0.4748, 0.7904], ["Sn", 0.6419, 0.9835, 0.6643]]}, "structure_after_r2scan": {"lattice_angstrom": [[9.567, 5.524, 0.0], [-9.567, 5.524, 0.0], [0.0, 0.0, 46.354]], "sites_fractional": [["Ga", 0.9992, 0.5007, 0.6049], ["Ga", 0.165, 0.8319, 0.605], ["Ga", 0.0008, 0.0019, 0.6051], ["Ga", 0.1653, 0.3346, 0.607], ["Ga", 0.3285, 0.6638, 0.6073], ["Ga", 0.3294, 0.1678, 0.6033], ["Ga", 0.5012, 0.506, 0.6065], ["Ga", 0.6676, 0.8351, 0.6031], ["Ga", 0.4981, 0.0026, 0.6044], ["Ga", 0.6632, 0.335, 0.6051], ["Ga", 0.8323, 0.6687, 0.6039], ["Ga", 0.8336, 0.1688, 0.6039], ["N", 0.1643, 0.666, 0.5911], ["N", 0.3307, 0.9992, 0.5912], ["N", 0.1632, 0.1695, 0.5911], ["N", 0.3306, 0.4991, 0.5923], ["N", 0.4965, 0.8329, 0.5922], ["N", 0.4981, 0.3369, 0.5914], ["N", 0.6678, 0.6692, 0.5904], ["N", 0.8359, 0.0037, 0.5908], ["N", 0.6668, 0.1696, 0.5911], ["N", 0.8325, 0.5009, 0.5917], ["N", 0.9998, 0.8352, 0.5912], ["N", 0.0004, 0.3353, 0.5918], ["Ga", 0.1668, 0.6666, 0.5494], ["Ga", 0.3328, 0.9995, 0.5491], ["Ga", 0.1659, 0.1676, 0.5493], ["Ga", 0.3328, 0.4997, 0.5501], ["Ga", 0.4985, 0.8326, 0.5497], ["Ga", 0.5, 0.3346, 0.5495], ["Ga", 0.6664, 0.6664, 0.5489], ["Ga", 0.8343, 0.0006, 0.549], ["Ga", 0.6667, 0.1673, 0.5491], ["Ga", 0.8334, 0.5, 0.5493], ["Ga", 0.0002, 0.8338, 0.5492], ["Ga", 0.0009, 0.3338, 0.5495], ["N", 0.0, 0.5, 0.5354], ["N", 0.1667, 0.8333, 0.5354], ["N", 0.0, 0.0, 0.5354], ["N", 0.1667, 0.3333, 0.5354], ["N", 0.3333, 0.6667, 0.5354], ["N", 0.3333, 0.1667, 0.5354], ["N", 0.5, 0.5, 0.5354], ["N", 0.6667, 0.8333, 0.5354], ["N", 0.5, 0.0, 0.5354], ["N", 0.6667, 0.3333, 0.5354], ["N", 0.8333, 0.6667, 0.5354], ["N", 0.8333, 0.1667, 0.5354], ["Ga", 0.0, 0.5, 0.4932], ["Ga", 0.1667, 0.8333, 0.4932], ["Ga", 0.0, 0.0, 0.4932], ["Ga", 0.1667, 0.3333, 0.4932], ["Ga", 0.3333, 0.6667, 0.4932], ["Ga", 0.3333, 0.1667, 0.4932], ["Ga", 0.5, 0.5, 0.4932], ["Ga", 0.6667, 0.8333, 0.4932], ["Ga", 0.5, 0.0, 0.4932], ["Ga", 0.6667, 0.3333, 0.4932], ["Ga", 0.8333, 0.6667, 0.4932], ["Ga", 0.8333, 0.1667, 0.4932], ["N", 0.1667, 0.6667, 0.4794], ["N", 0.3333, 1.0, 0.4794], ["N", 0.1667, 0.1667, 0.4794], ["N", 0.3333, 0.5, 0.4794], ["N", 0.5, 0.8333, 0.4794], ["N", 0.5, 0.3333, 0.4794], ["N", 0.6667, 0.6667, 0.4794], ["N", 0.8333, 1.0, 0.4794], ["N", 0.6667, 0.1667, 0.4794], ["N", 0.8333, 0.5, 0.4794], ["N", 0.0, 0.8333, 0.4794], ["N", 1.0, 0.3333, 0.4794], ["Ga", 0.1667, 0.6667, 0.4372], ["Ga", 0.3333, 1.0, 0.4372], ["Ga", 0.1667, 0.1667, 0.4372], ["Ga", 0.3333, 0.5, 0.4372], ["Ga", 0.5, 0.8333, 0.4372], ["Ga", 0.5, 0.3333, 0.4372], ["Ga", 0.6667, 0.6667, 0.4372], ["Ga", 0.8333, 1.0, 0.4372], ["Ga", 0.6667, 0.1667, 0.4372], ["Ga", 0.8333, 0.5, 0.4372], ["Ga", 0.0, 0.8333, 0.4372], ["Ga", 1.0, 0.3333, 0.4372], ["N", 0.0, 0.5, 0.4234], ["N", 0.1667, 0.8333, 0.4234], ["N", 0.0, 0.0, 0.4234], ["N", 0.1667, 0.3333, 0.4234], ["N", 0.3333, 0.6667, 0.4234], ["N", 0.3333, 0.1667, 0.4234], ["N", 0.5, 0.5, 0.4234], ["N", 0.6667, 0.8333, 0.4234], ["N", 0.5, 0.0, 0.4234], ["N", 0.6667, 0.3333, 0.4234], ["N", 0.8333, 0.6667, 0.4234], ["N", 0.8333, 0.1667, 0.4234], ["Ga", 0.0, 0.5, 0.3812], ["Ga", 0.1667, 0.8333, 0.3812], ["Ga", 0.0, 0.0, 0.3812], ["Ga", 0.1667, 0.3333, 0.3812], ["Ga", 0.3333, 0.6667, 0.3812], ["Ga", 0.3333, 0.1667, 0.3812], ["Ga", 0.5, 0.5, 0.3812], ["Ga", 0.6667, 0.8333, 0.3812], ["Ga", 0.5, 0.0, 0.3812], ["Ga", 0.6667, 0.3333, 0.3812], ["Ga", 0.8333, 0.6667, 0.3812], ["Ga", 0.8333, 0.1667, 0.3812], ["N", 0.1667, 0.6667, 0.3674], ["N", 0.3333, 1.0, 0.3674], ["N", 0.1667, 0.1667, 0.3674], ["N", 0.3333, 0.5, 0.3674], ["N", 0.5, 0.8333, 0.3674], ["N", 0.5, 0.3333, 0.3674], ["N", 0.6667, 0.6667, 0.3674], ["N", 0.8333, 1.0, 0.3674], ["N", 0.6667, 0.1667, 0.3674], ["N", 0.8333, 0.5, 0.3674], ["N", 0.0, 0.8333, 0.3674], ["N", 1.0, 0.3333, 0.3674], ["H", 0.3333, 1.0, 0.3454], ["H", 0.1667, 0.1667, 0.3454], ["H", 0.3333, 0.5, 0.3454], ["H", 0.5, 0.8333, 0.3454], ["H", 0.6667, 0.6667, 0.3454], ["H", 0.6667, 0.1667, 0.3454], ["H", 0.8333, 0.5, 0.3454], ["H", 0.0, 0.8333, 0.3454], ["H", 1.0, 0.3333, 0.3454], ["Ga", 0.0033, 0.4979, 0.0], ["Ga", 0.1707, 0.8307, 0.9999], ["Ga", 0.0025, 0.9978, 0.0], ["Ga", 0.1713, 0.3331, 0.9989], ["Ga", 0.3397, 0.6663, 0.9994], ["Ga", 0.3335, 0.1637, 0.0018], ["Ga", 0.5025, 0.4993, 0.0013], ["Ga", 0.6729, 0.8346, 0.9995], ["Ga", 0.5043, 0.0017, 0.0002], ["Ga", 0.6664, 0.3306, 0.0033], ["Ga", 0.836, 0.6629, 0.0003], ["Ga", 0.8358, 0.1715, 0.9987], ["N", 0.172, 0.6651, 0.0135], ["N", 0.3351, 0.9983, 0.0144], ["N", 0.1664, 0.1641, 0.0139], ["N", 0.3368, 0.5001, 0.0141], ["N", 0.5058, 0.8338, 0.0132], ["N", 0.4985, 0.332, 0.0151], ["N", 0.6705, 0.6662, 0.0139], ["N", 0.837, 0.0022, 0.0125], ["N", 0.6701, 0.1668, 0.0151], ["N", 0.8364, 0.4984, 0.0141], ["N", 0.0017, 0.83, 0.0138], ["N", 0.0054, 0.3332, 0.0136], ["Ga", 0.1676, 0.6666, 0.0556], ["Ga", 0.3336, 0.9996, 0.0561], ["Ga", 0.1662, 0.1667, 0.0559], ["Ga", 0.3332, 0.5, 0.0559], ["Ga", 0.5007, 0.8332, 0.0555], ["Ga", 0.4992, 0.3333, 0.0567], ["Ga", 0.6673, 0.6669, 0.056], ["Ga", 0.8339, 0.0009, 0.0552], ["Ga", 0.6673, 0.166, 0.0564], ["Ga", 0.8345, 0.5004, 0.0562], ["Ga", 0.0005, 0.8329, 0.0558], ["Ga", 0.0007, 0.333, 0.0555], ["N", 0.0, 0.5, 0.0698], ["N", 0.1667, 0.8333, 0.0698], ["N", 0.0, 0.0, 0.0698], ["N", 0.1667, 0.3333, 0.0698], ["N", 0.3333, 0.6667, 0.0698], ["N", 0.3333, 0.1667, 0.0698], ["N", 0.5, 0.5, 0.0698], ["N", 0.6667, 0.8333, 0.0698], ["N", 0.5, 0.0, 0.0698], ["N", 0.6667, 0.3333, 0.0698], ["N", 0.8333, 0.6667, 0.0698], ["N", 0.8333, 0.1667, 0.0698], ["Ga", 0.0, 0.5, 0.1121], ["Ga", 0.1667, 0.8333, 0.1121], ["Ga", 0.0, 0.0, 0.1121], ["Ga", 0.1667, 0.3333, 0.1121], ["Ga", 0.3333, 0.6667, 0.1121], ["Ga", 0.3333, 0.1667, 0.1121], ["Ga", 0.5, 0.5, 0.1121], ["Ga", 0.6667, 0.8333, 0.1121], ["Ga", 0.5, 0.0, 0.1121], ["Ga", 0.6667, 0.3333, 0.1121], ["Ga", 0.8333, 0.6667, 0.1121], ["Ga", 0.8333, 0.1667, 0.1121], ["N", 0.1667, 0.6667, 0.1259], ["N", 0.3333, 1.0, 0.1259], ["N", 0.1667, 0.1667, 0.1259], ["N", 0.3333, 0.5, 0.1259], ["N", 0.5, 0.8333, 0.1259], ["N", 0.5, 0.3333, 0.1259], ["N", 0.6667, 0.6667, 0.1259], ["N", 0.8333, 1.0, 0.1259], ["N", 0.6667, 0.1667, 0.1259], ["N", 0.8333, 0.5, 0.1259], ["N", 0.0, 0.8333, 0.1259], ["N", 1.0, 0.3333, 0.1259], ["Ga", 0.1667, 0.6667, 0.1681], ["Ga", 0.3333, 1.0, 0.1681], ["Ga", 0.1667, 0.1667, 0.1681], ["Ga", 0.3333, 0.5, 0.1681], ["Ga", 0.5, 0.8333, 0.1681], ["Ga", 0.5, 0.3333, 0.1681], ["Ga", 0.6667, 0.6667, 0.1681], ["Ga", 0.8333, 1.0, 0.1681], ["Ga", 0.6667, 0.1667, 0.1681], ["Ga", 0.8333, 0.5, 0.1681], ["Ga", 0.0, 0.8333, 0.1681], ["Ga", 1.0, 0.3333, 0.1681], ["N", 0.0, 0.5, 0.1819], ["N", 0.1667, 0.8333, 0.1819], ["N", 0.0, 0.0, 0.1819], ["N", 0.1667, 0.3333, 0.1819], ["N", 0.3333, 0.6667, 0.1819], ["N", 0.3333, 0.1667, 0.1819], ["N", 0.5, 0.5, 0.1819], ["N", 0.6667, 0.8333, 0.1819], ["N", 0.5, 0.0, 0.1819], ["N", 0.6667, 0.3333, 0.1819], ["N", 0.8333, 0.6667, 0.1819], ["N", 0.8333, 0.1667, 0.1819], ["Ga", 0.0, 0.5, 0.2241], ["Ga", 0.1667, 0.8333, 0.2241], ["Ga", 0.0, 0.0, 0.2241], ["Ga", 0.1667, 0.3333, 0.2241], ["Ga", 0.3333, 0.6667, 0.2241], ["Ga", 0.3333, 0.1667, 0.2241], ["Ga", 0.5, 0.5, 0.2241], ["Ga", 0.6667, 0.8333, 0.2241], ["Ga", 0.5, 0.0, 0.2241], ["Ga", 0.6667, 0.3333, 0.2241], ["Ga", 0.8333, 0.6667, 0.2241], ["Ga", 0.8333, 0.1667, 0.2241], ["N", 0.1667, 0.6667, 0.2379], ["N", 0.3333, 1.0, 0.2379], ["N", 0.1667, 0.1667, 0.2379], ["N", 0.3333, 0.5, 0.2379], ["N", 0.5, 0.8333, 0.2379], ["N", 0.5, 0.3333, 0.2379], ["N", 0.6667, 0.6667, 0.2379], ["N", 0.8333, 1.0, 0.2379], ["N", 0.6667, 0.1667, 0.2379], ["N", 0.8333, 0.5, 0.2379], ["N", 0.0, 0.8333, 0.2379], ["N", 1.0, 0.3333, 0.2379], ["H", 0.3333, 1.0, 0.2599], ["H", 0.1667, 0.1667, 0.2599], ["H", 0.3333, 0.5, 0.2599], ["H", 0.5, 0.8333, 0.2599], ["H", 0.6667, 0.6667, 0.2599], ["H", 0.6667, 0.1667, 0.2599], ["H", 0.8333, 0.5, 0.2599], ["H", 0.0, 0.8333, 0.2599], ["H", 1.0, 0.3333, 0.2599], ["O", 0.9504, 0.7852, 0.7866], ["Sn", 0.9729, 0.3068, 0.6732], ["O", 0.0959, 0.588, 0.7831], ["O", 0.2453, 0.1094, 0.7516], ["O", 0.4016, 0.507, 0.9076], ["Sn", 0.9259, 0.3464, 0.9324], ["O", 0.0267, 0.835, 0.9115], ["Sn", 0.5141, 0.674, 0.9371], ["O", 0.8307, 0.8328, 0.6899], ["O", 0.0076, 0.9675, 0.9601], ["Sn", 0.6313, 0.6887, 0.6717], ["O", 0.7885, 0.3954, 0.916], ["O", 0.0171, 0.5079, 0.9607], ["O", 0.0181, 0.1609, 0.6942], ["Sn", 0.4558, 0.7551, 0.7223], ["Sn", 0.7923, 0.8146, 0.7705], ["Sn", 0.2258, 0.2149, 0.8332], ["O", 0.0764, 0.6027, 0.8512], ["O", 0.0844, 0.0497, 0.8575], ["Sn", 0.6099, 0.3745, 0.8363], ["O", 0.1957, 0.8288, 0.8075], ["O", 0.4459, 0.9018, 0.7459], ["O", 0.0475, 0.2933, 0.7511], ["Sn", 0.5238, 0.5532, 0.87], ["O", 0.9552, 0.7637, 0.8461], ["O", 0.1337, 0.3046, 0.6475], ["Mg", 0.1827, 0.6555, 0.9406], ["Sn", 0.3115, 0.9643, 0.7187], ["Sn", 0.3333, 0.3282, 0.9359], ["O", 0.8327, 0.6702, 0.6446], ["Sn", 0.1598, 0.6549, 0.6704], ["O", 0.3241, 0.1595, 0.9612], ["O", 0.1612, 0.9834, 0.6929], ["O", 0.5457, 0.3678, 0.7948], ["Sn", 0.4949, 0.4251, 0.7165], ["O", 0.1394, 0.8017, 0.6446], ["O", 0.309, 0.0989, 0.813], ["O", 0.6519, 0.3461, 0.6446], ["O", 0.5132, 0.0329, 0.6442], ["O", 0.749, 0.8673, 0.8089], ["O", 0.4572, 0.8952, 0.8057], ["O", 0.7514, 0.0914, 0.7023], ["O", 0.949, 0.9777, 0.7492], ["O", 0.2972, 0.6449, 0.6457], ["O", 0.503, 0.3185, 0.9186], ["O", 0.0834, 0.0963, 0.7986], ["Sn", 0.1856, 0.5304, 0.8731], ["Sn", 0.8551, 0.8184, 0.9343], ["Sn", 0.5408, 0.164, 0.9358], ["O", 0.3809, 0.6213, 0.8564], ["O", 0.3631, 0.2743, 0.6918], ["O", 0.8137, 0.3377, 0.6889], ["Sn", 0.0036, 0.655, 0.8153], ["O", 0.0253, 0.9984, 0.6452], ["Mg", 0.6828, 0.2283, 0.7195], ["O", 0.2747, 0.6209, 0.7444], ["O", 0.1783, 0.8253, 0.9604], ["O", 0.8862, 0.1994, 0.9011], ["O", 0.9852, 0.4839, 0.646], ["O", 0.414, 0.3377, 0.8523], ["O", 0.6789, 0.6498, 0.9153], ["O", 0.6462, 0.3302, 0.964], ["Sn", 0.7226, 0.4503, 0.7695], ["Sn", 0.1501, 0.961, 0.7829], ["O", 0.2687, 0.359, 0.8014], ["O", 0.1487, 0.3257, 0.8615], ["Sn", 0.7132, 0.0006, 0.8887], ["O", 0.192, 0.3395, 0.9598], ["O", 0.5109, 0.546, 0.6443], ["O", 0.8534, 0.0542, 0.8557], ["O", 0.3513, 0.0159, 0.9176], ["Mg", 0.48, 0.189, 0.6646], ["O", 0.4868, 0.5986, 0.7064], ["Sn", 0.178, 0.9828, 0.9375], ["O", 0.1804, 0.16, 0.9138], ["Sn", 0.5403, 0.7791, 0.8279], ["O", 0.5415, 0.8299, 0.91], ["O", 0.4385, 0.6759, 0.7898], ["O", 0.3552, 0.67, 0.9591], ["Sn", 0.4107, 0.8989, 0.894], ["O", 0.108, 0.4598, 0.9116], ["O", 0.6692, 0.6042, 0.7645], ["Sn", 0.1798, 0.2391, 0.7646], ["O", 0.8087, 0.4901, 0.8097], ["O", 0.6747, 0.5024, 0.8691], ["O", 0.6752, 0.846, 0.7403], ["O", 0.6003, 0.3426, 0.7363], ["O", 0.4915, 0.1054, 0.7016], ["Sn", 0.807, 0.4943, 0.669], ["O", 0.8286, 0.1631, 0.6447], ["Sn", 0.8706, 0.8859, 0.8453], ["Sn", 0.8496, 0.991, 0.7154], ["O", 0.6716, 0.5346, 0.6914], ["O", 0.6919, 0.8606, 0.6423], ["O", 0.8278, 0.6491, 0.9594], ["O", 0.6697, 0.7755, 0.8629], ["O", 0.5041, 0.4995, 0.9602], ["O", 0.3191, 0.1598, 0.6423], ["O", 0.9839, 0.6579, 0.689], ["O", 0.5439, 0.9267, 0.8575], ["Sn", 0.1816, 0.166, 0.67], ["O", 0.2982, 0.7926, 0.6984], ["O", 0.2341, 0.7164, 0.8993], ["O", 0.5977, 0.0893, 0.9011], ["O", 0.5167, 0.0156, 0.9617], ["O", 0.5625, 0.8284, 0.6862], ["O", 0.0971, 0.4776, 0.6991], ["Sn", 0.9989, 0.8315, 0.669], ["O", 0.855, 0.4036, 0.7486], ["O", 0.5642, 0.5922, 0.825], ["O", 0.194, 0.8521, 0.7522], ["O", 0.2964, 0.9269, 0.8636], ["O", 0.3734, 0.4086, 0.7506], ["O", 0.6886, 0.8141, 0.9595], ["Mg", 0.0985, 0.7796, 0.8761], ["Sn", 0.0296, 0.1527, 0.8873], ["Sn", 0.42, 0.0182, 0.831], ["O", 0.5976, 0.1934, 0.8364], ["Sn", 0.6883, 0.4836, 0.9339], ["O", 0.8323, 0.1924, 0.9599], ["Sn", 0.0645, 0.4772, 0.7446], ["Sn", 0.3015, 0.7645, 0.7769], ["O", 0.8618, 0.9536, 0.9046], ["Sn", 0.4649, 0.5046, 0.7885], ["Sn", 0.6533, 0.0037, 0.6639]]}, "definitions": "The barrier for holes is the channel's valence edge less the insulator's, and that for electrons is the insulator's conduction edge less the channel's. By our own rule, the glass's valence edge passes over one filled level for every 20 anions, which in oxides usually puts it 0.2 to 0.7 eV under the highest, and with nitrogen can put it further. Its conduction edge passes over up to as many empty levels that are spread over fewer than ten atoms.", "run_times": ["r²SCAN and HSE06 on the channel's crystal (4 atoms): 11 s on 16 vCPUs (Intel Xeon).", "melt, quench and vibrations of the glass with PET-MAD, 6 runs (113 atoms): 1,860 to 3,031 s each on 4 vCPUs (AMD EPYC).", "r²SCAN relaxation of the glass in the DFT code, 5 runs (113 atoms): 324 to 1,145 s each on 16 vCPUs (Intel Xeon).", "levels of the glass in the DFT code, once with HSE06 and twice with dielectric-dependent PBE0, 5 runs (113 atoms): 511 to 1,048 s each on 16 vCPUs (Intel Xeon).", "r²SCAN relaxation of the glass in the DFT code, with no result: 767 s on 16 vCPUs (Intel Xeon).", "melt and quench of the insulator on the channel with PET-MAD, 10 runs (293 atoms): 598 to 2,781 s each on 16 vCPUs (AMD EPYC, Intel Xeon).", "r²SCAN relaxation of the stack in the DFT code, 10 runs (383 atoms): 411 to 1,651 s each on 16 vCPUs (Intel Xeon)."]}